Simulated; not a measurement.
{"film": "amorphous In–Ga–Zn oxide (In:Ga:Zn = 10:1:1)", "defect": "an oxygen vacancy", "method": "Plane-wave PAW DFT in VASP 6.6.1, with the potentials In_d, Ga_d_GW, Zn, O and H, at 450 eV, in a periodic amorphous cell of about 72 metal atoms, made self-consistent at the one k-point (¼, ¼, ¼). Each run begins with a rough one in PBEsol, which in a charged cell gives a BRMIX warning, as it starts from neutral atoms. Every run is a single point at a structure that r²SCAN relaxed in our DFT code, in a cell that a learned potential had quenched. A defect's structure is a minimum from a search about one site. It needn't be the lowest there, nor its charge the stable one. The cell has one defect for about 100 O, and a uniform background cancels any charge. Its O are matched to the perfect film's by the least movement, which also names any vacant site, and a distance from the defect is from the nearest of that site and its H. r²SCAN and LAK are meta-GGAs, and HSE06 is a screened hybrid. A shift is a core electron's binding energy, as XPS sees it, less its element's mean in the perfect cell. An initial-state shift has no hole, and is that of the depth of r²SCAN's 1s level, for the metals too. A shift with the hole comes from the cost in total energy of taking an electron from one atom's O 1s, In 3d, Ga 2p or Zn 2p shell and out of the cell, while the valence electrons relax, without spin, and the atoms and the other core electrons are held. That cost less the 1s level's depth is set against its mean over eight O, or two atoms of that metal, drawn at random from the perfect cell, and the difference is added to the initial-state shift. A defect's cell is aligned with the perfect one on the levels of the half of the atoms that lie furthest from the defect. The atoms described are any hydroxyl's O, the nearest metal to any H on metal and, where electrons are trapped, the nearby metal or pair of metals whose spheres gain most s electrons in r²SCAN. Beside an H, those must also match the metals that hold the electrons in our DFT code. If that leaves no O or no metal, the most changed one is added, which is that within 4 Å whose 1s level the defect moves most, up or down. In, Ga and Zn count as bonded to O within 2.65, 2.35 and 2.5 Å, and to H within 2.45, 2.2 and 2.25, and H to O within 1.3.", "film's_making": "The film is modelled by 7 cubic, periodic and stoichiometric cells of 177 atoms, with no surface and no hydrogen of their own. A learned potential cooled each from a melt, at 30 K/ps from 1,900 to 700 K, at no pressure. Most compositions were cooled more slowly, but those like this one then tend to crystallise. 1 more of this film's cells was dropped for beginning to crystallise. r²SCAN relaxed the cells to zero pressure, though a cube keeps a shear stress of about 1 GPa, and aged them: it put a vacancy (neutral, and +2) or a proton at each O, or a hydride beside each metal atom, relaxed, undid that and relaxed again, and kept any form that was over 0.04 eV lower with no O–O or metal–metal bond. A wider search can still find lower ones. A sputtered or ALD film isn't made so, and its structure may differ.", "known_errors": "An initial-state shift can have the wrong sign beside a defect: in our first 450 or so defects, r²SCAN's hole added 0.4 to 1.0 eV at a hydroxyl, and took 0.3 to 1.0 eV from a metal with trapped electrons, 0.2 ± 0.1 from a hydride's metal and 0.1 ± 0.2 from an O beside a vacancy. Beside a charged defect that was alone, with no free carriers, the shifts would be roughly 0.2 eV higher for each positive charge and lower for each negative one, which can be 100% of them, and that isn't added. The few drawn atoms leave the zero of the shifts with a hole unsure by about 0.04 eV, or 8% of a shift of 0.5 eV. In five defects' cells, a cutoff of 600 eV or four k-points moved r²SCAN's shifts by at most 0.01 eV, or 2% of their mean size. Between gases, such shifts were within about 5% of those of PySCF with all electrons, though each metal had only two or three gases. No larger cell was tried, and no second code has repeated a film.", "lab_check": "Against hydroxyls' measured O 1s shifts in eight crystalline hydroxides and oxyhydroxides, r²SCAN's were 14% (0.16 eV) off on average, mostly too small, which passes our bar of 25%. LAK's and HSE06's were 12% off. In amorphous InGaZnO₄, ZnGa₂O₄ and ZnAl₂O₄, seven separations of O 1s from a metal's line, less the same in that metal's own oxide, were 92% (0.23 eV) off in r²SCAN, which misses that bar, though the sources themselves scatter by 0.1 to 0.3 eV. The shifts of metal–metal bonds in GaSe and InSe had the right sign and were 33% too small, but are too few for a test. No shift at a vacancy or a hydride was checked.", "series": "XPS shifts: oxygen vacancies in amorphous In–Ga–Zn oxide (In:Ga:Zn = 10:1:1)", "cell": {"name": "cell 7, site 121", "atoms_with_no_defect": "In60 Ga6 Zn6 O105", "side_Å": 13.43, "film's_density_g/cm³": 6.57}, "charge": "0", "metals_about_the_vacant_site_in_the_perfect_film": "In4", "atoms_within_4_Å_of_the_defect_or_described_below,_by_their_numbers_in_this_cell,_xyz_in_Å": "the vacant site: 0.00 0.00 0.00; In 41: -0.18 -0.80 1.30; In 49: 1.85 0.01 -0.53; In 48: -0.45 -1.54 -1.78; In 24: -1.88 1.68 -0.49; O 84: -2.18 -0.03 1.40; O 82: -1.93 0.04 -1.76; O 130: -1.07 -2.47 0.00; O 113: -0.13 2.30 -1.42; O 83: 1.07 -0.19 -2.58; O 124: 0.08 0.69 2.73; O 102: 0.66 -2.42 2.37; O 157: 2.87 1.78 -0.84; O 146: 3.11 -1.66 -0.55; O 78: -1.97 2.72 1.29; In 54: 0.21 1.58 -3.38; In 5: -1.82 1.45 2.98; O 125: 1.07 -3.10 -2.04", "about_this_form": ["The film doesn't go back once this defect is undone, so its changes include a lasting rearrangement."], "atoms": [{"line": "O 1s of atom 130", "is": "the most changed O within 4 Å", "neighbours_(and_how_many_O_each_metal_has)": "In at 2.11 Å (5 O), In at 2.20 Å (5 O), In at 2.21 Å (5 O), In at 2.30 Å (4 O)", "from_the_defect_Å": 2.7, "in_the_perfect_film": "In at 2.12 Å (6 O), In at 2.18 Å (6 O), In at 2.20 Å (6 O), In at 2.30 Å (6 O)", "moved_from_there_Å": 0.42, "initial-state_shift_in_r²SCAN_eV": 0.29, "of_which_the_change_from_the_perfect_film_eV": 0.53, "shift_with_the_hole_eV": {"r²SCAN": 0.04, "LAK": 0.02, "HSE06": 0.04}}, {"line": "In 3d of atom 49", "is": "a metal with a share of the trapped electrons", "neighbours": "O at 2.07, 2.09 and 2.20 Å; nearest metal In at 2.86 Å", "from_the_defect_Å": 1.93, "in_the_perfect_film": "O at 2.04, 2.05, 2.07, 2.28 and 2.55 Å; nearest metal In at 3.14 Å", "moved_from_there_Å": 0.22, "s_electrons_gained_in_r²SCAN": 0.14, "initial-state_shift_in_r²SCAN_eV": 0.42, "of_which_the_change_from_the_perfect_film_eV": 0.19, "shift_with_the_hole_eV": {"r²SCAN": -0.08, "LAK": -0.12, "HSE06": -0.09}}, {"line": "In 3d of atom 41", "is": "a metal with a share of the trapped electrons", "neighbours": "O at 2.08, 2.11, 2.14 and 2.30 Å; nearest metal In at 2.86 Å", "from_the_defect_Å": 1.54, "in_the_perfect_film": "O at 2.08, 2.12, 2.13, 2.18, 2.30 and 2.44 Å; nearest metal Zn at 3.00 Å", "moved_from_there_Å": 0.78, "s_electrons_gained_in_r²SCAN": 0.09, "initial-state_shift_in_r²SCAN_eV": 0.13, "of_which_the_change_from_the_perfect_film_eV": 0.55, "shift_with_the_hole_eV": {"r²SCAN": -0.27, "LAK": -0.34, "HSE06": -0.31}}], "other_atoms_within_4_Å": {"columns": "the atom (and its neighbours), its distance from the defect in Å, its initial-state shift in r²SCAN, and the change in that from the perfect film, in eV", "rows": ["In 48 (5 O, was 6 O) 2.40 0.25 0.39", "In 24 (5 O, was 6 O) 2.57 0.37 0.43", "O 84 (In3Zn) 2.59 -0.24 0.16", "O 82 (In3) 2.61 0.30 0.42", "O 113 (In3) 2.71 -0.38 0.28", "O 83 (In3Zn) 2.80 0.50 0.41", "O 124 (In3) 2.82 -0.47 0.20", "O 102 (In2Ga) 3.45 -0.01 0.32", "O 157 (In3) 3.49 0.14 -0.02", "O 146 (In3) 3.57 -0.39 -0.19", "O 78 (In4) 3.60 0.19 0.08", "In 54 (5 O) 3.74 0.08 0.17", "In 5 (5 O) 3.78 -0.36 -0.03", "O 125 (In2Ga, was In3Ga) 3.86 -0.37 -0.31"]}, "initial-state_shifts_in_r²SCAN_of_the_cell's_104_O": {"mean_change_from_the_perfect_film_of_the_11_within_4_Å_eV": 0.17, "greatest_eV": {"here": 0.89, "at_the_same_sites_in_the_perfect_film": 0.99}, "number_over_+0.8_eV": {"here": 3, "at_the_same_sites_in_the_perfect_film": 1}}, "mean_seconds_for_one_hole_on_16_vCPUs,_with_the_last_two_starting_from_r²SCAN's_orbitals": {"the start in PBEsol": 242, "r²SCAN": 390, "LAK": 556, "HSE06": 2606}, "run_times": ["r²SCAN ground state, with core levels and field gradients, in VASP, 2 runs (176 to 177 atoms): 569 to 959 s each on 16 vCPUs (AMD EPYC, Intel Xeon).", "single points with a core hole in r²SCAN, then LAK, then HSE06, in VASP, 3 runs (176 atoms): 2,943 to 4,601 s each on 16 vCPUs (AMD EPYC, Intel Xeon).", "LAK ground state, with core levels and field gradients, in VASP (176 atoms): 810 s on 16 vCPUs (AMD EPYC).", "HSE06 ground state, with core levels and field gradients, in VASP (176 atoms): 3,731 s on 16 vCPUs (Intel Xeon)."]}